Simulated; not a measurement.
{"formula": "Cu3MnS4", "space_group": "Pmn2_1", "property": "relaxed structure and formation energy", "method": {"name": "r²SCAN", "program": "dft", "known_error": "On magnetic metals in our tests, it missed measured formation enthalpies by 0.08 eV per atom and volumes by 2% on average. Its competing phases and elements may have used any of our builds. Put on one zero, their energies agreed within 0.13 meV per atom in nine of ten, but about one magnetic run in fifty ended in another state."}, "notes": ["A learned potential took the relaxation's first steps, and DFT finished it. No distortion of lower symmetry was looked for, except any that an order of spins or orbitals brings, so the crystal may be unstable against one.", "The hull is built from a list of measured and predicted phases of these elements, in the same method. Most of those were relaxed by a learned potential and then loosely by DFT, which in a few left the potential's cell as it was.", "In our tests the cohesive energies of 22 transition metals missed by 0.4 eV per atom on average, and a compound carries its elements' errors in proportion.", "The states at the Fermi level are averaged over about 0.1 eV.", "A label such as Cu1 counts that element's sites, in the structure's order.", "The formation energy is relative to fcc Cu, antiferromagnetic δ-Mn (lower in r²SCAN than its usual form) and orthorhombic S₈.", "Without a U, r²SCAN can turn an insulating sulfide or selenide with moments into a metal, as r²SCAN did GaV₄S₈ in our tests, though most such metals had no gap in HSE06 either.", "r²SCAN can give a metal moments that are too large, or that the real one lacks, and can choose the wrong order."], "values": {"formation_energy_eV_per_atom": -0.46, "energy_above_hull_meV_per_atom": 41, "cohesive_energy_eV_per_atom": 3.8, "band_gap_eV": 0.0, "states_at_fermi_level_per_eV_per_atom": 0.42, "unenhanced_sommerfeld_coefficient_mJ_per_K2_per_mol_of_atoms": 0.99, "density_g_per_cm3": 4.22, "volume_Å3_per_atom": 18.39, "magnetic_order": "ferromagnetic", "kind_of_order_is_decided_in_this_method": true, "net_moment_μB_per_formula_unit": 2.02, "dimensions_of_bonding": 3, "is_polar": true, "nearest_neighbours_Å": {"Mn–S": 2.24, "Cu–S": 2.25}, "neighbours": {"Cu1": "4 S (1 at 2.25 and 3 at 2.27 Å) and 1 Mn at 2.75 Å [CuS₄ tetrahedron, angles 104 to 112°]", "Cu2": "4 S (1 at 2.25 and 3 at 2.26 Å) and 1 Mn at 2.74 Å [CuS₄ tetrahedron, angles 104 to 112°]", "Mn": "4 S at 2.24 Å and 3 Cu (2 at 2.74 and 1 at 2.75 Å) [MnS₄ tetrahedron, angles 105 to 114°]", "S1": "1 Mn at 2.24 Å and 3 Cu (2 at 2.25 and 1 at 2.27 Å)", "S2": "1 Mn at 2.24 Å and 3 Cu (1 at 2.25 and 2 at 2.26 Å)", "S3": "1 Mn at 2.24 Å and 3 Cu (2 at 2.26 and 1 at 2.27 Å)"}, "shortest_distances_of_other_pairs_Å": {"Cu–Cu": 3.6}, "lowest_mixture_of_other_formulas": [{"formula": "CuMn2S4", "space_group": "Fd-3m", "share_of_atoms": 0.438, "formation_energy_eV_per_atom": -0.788, "structure_is_by_analogy": true}, {"formula": "Cu3S2", "space_group": "P-42_1m", "share_of_atoms": 0.312, "formation_energy_eV_per_atom": -0.267, "structure_is_by_analogy": true}, {"formula": "CuS", "space_group": "R-3m", "share_of_atoms": 0.25, "formation_energy_eV_per_atom": -0.293, "structure_is_from": "our own calculations"}], "energy_above_that_mixture_meV_per_atom": 41}, "structure": {"cell": {"a": 7.421, "b": 6.386, "c": 6.211}, "sites": [["Cu", "2a", 0, 0.1729, 0], ["Cu", "4b", 0.2426, 0.3354, 0.5001], ["Mn", "2a", 0, 0.8304, 0.7329], ["S", "2a", 0, 0.168, 0.635], ["S", "2a", 0, 0.8319, 0.0933], ["S", "4b", 0.2537, 0.664, 0.6358]], "relaxed_in": "r²SCAN", "before_relaxation": {"source": "a calculated one from the Alexandria database", "space_group": "Pmn2_1", "cell": {"a": 7.378, "b": 6.379, "c": 6.281}, "sites": [["Cu", "2a", 0, 0.1718, 0], ["Cu", "4b", 0.2412, 0.3359, 0.4977], ["Mn", "2a", 0, 0.8301, 0.7448], ["S", "2a", 0, 0.1587, 0.6374], ["S", "2a", 0, 0.83, 0.0945], ["S", "4b", 0.2471, 0.6673, 0.6358]]}}, "notes_on_the_results": {"notes": ["Through its 4 S, each Cu shares an edge with 1 Mn, and corners with 8 Cu (Cu–S–Cu 106 to 115°) and 2 Mn. Through its 4 S, Mn shares edges with 3 Cu, and corners with 6 Cu.", "Another structure of this formula, one built by analogy in space group I-42m, lies 26 meV per atom below the crystal. That structure has a formation energy of −0.486 eV per atom and 17.8 Å³ per atom, and is listed with 8 atoms in its primitive cell. On its own mesh of k-points, that structure's gap is zero in r²SCAN (a full calculation may find another magnetic order, and a gap that differs by about 1 eV).", "The CuS in the mixture lies 8 meV per atom below a measured form, which is in space group P6_3/mmc (COD 9009723)."]}, "run_times": {"relaxation_and_ground_state": ["The learned potential PET-OMat, first guess at the structure, which DFT may not use (16 atoms): 10 s on 4 vCPUs (AMD EPYC).", "r²SCAN single point (16 atoms, 36 k-points, spin-polarised): 37 s on 4 vCPUs (Intel Xeon).", "r²SCAN single point, 15 runs (spin-polarised): from 22 s (16 atoms, 108 k-points, light settings) to 4.7 min (32 atoms, 150 k-points) on 16 vCPUs (Intel Xeon), summing to 20 min.", "r²SCAN relaxation, 2 runs (spin-polarised): 79 s (16 atoms, 150 k-points, 6 steps) and 3.2 min (32 atoms, 90 k-points, 5 steps) on 16 vCPUs (Intel Xeon).", "r²SCAN single point with band energies, 2 runs (16 atoms, 300 k-points, spin-polarised): 37 s (bands at 4 k-points) and 2.5 min (bands at 170 k-points) on 16 vCPUs (Intel Xeon).", "Together these used 7.4 vCPU-hours."]}}